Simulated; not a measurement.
{"formula": "Ni21Zn2B20", "space_group": "I4/mmm", "property": "Bader charges", "method": {"name": "r²SCAN, with Bader's analysis of the density", "program": "our DFT code", "known_error": "In our tests on over 100 crystals, our DFT code's and VASP's mean charges of an element differed by 0.01 e in the median, and by about 0.3 e at most, in perchlorates, where our DFT code's match a calculation with all the electrons."}, "notes": ["Sites are numbered by element in the order of the structure's list, and are given only where an element's atoms differ by 0.05 e or more.", "A Bader charge is not an oxidation state: in a salt it's usually smaller, and in an alloy it also counts how the atoms share the space.", "Our own script averages the atoms' charges, and gives any maximum of the density on a bond between two like atoms of a non-metal or metalloid to those atoms.", "Electrons between the atoms, as in an electride, count as an atom's unless the density has a maximum there."], "structure": {"cell": {"a": 7.139, "c": 14.147}, "sites": [["Ni", "2a", 0, 0, 0], ["Ni", "4d", 0, 0.5, 0.25], ["Ni", "4e", 0, 0, 0.3615], ["Ni", "8f", 0.25, 0.25, 0.25], ["Ni", "8j", 0.2403, 0.5, 0], ["Ni", "16n", 0, 0.2997, 0.1007], ["Zn", "4e", 0, 0, 0.1896], ["B", "8h", 0.2017, 0.2017, 0], ["B", "16m", 0.2065, 0.2065, 0.3942], ["B", "16n", 0, 0.3003, 0.3453]], "relaxed_in": "r²SCAN", "starting_structure": "a measured one from the Crystallography Open Database"}, "values": {"mean_charges_e": {"Ni": 0.21, "Zn": 0.39, "B": -0.26}, "charges_of_unlike_sites_e": {"Ni1": -0.02, "Ni2": -0.09, "Ni3": 0.24, "Ni4": 0.25, "Ni5": 0.3, "Ni6": 0.24, "B1": -0.24, "B2": -0.35, "B3": -0.18}, "mean_basin_volumes_Å3": {"Ni": 9.7, "Zn": 11.7, "B": 6.7}}, "ground_state": {"method": "r²SCAN", "program": "our DFT code", "energy_above_hull_meV_per_atom": 0, "magnetic_order": "none"}, "run_times": {"this_property": ["Our DFT code, r²SCAN single point with Bader charges (43 atoms, 245 k-points): 53 s on 16 vCPUs (AMD EPYC)."]}}